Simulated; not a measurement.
{"formula": "Th2Mn2Ge2C", "space_group": "C2/m", "property": "Bader charges", "method": {"name": "r²SCAN, with Bader's analysis of the density", "program": "our DFT code", "known_error": "In our tests on over 100 crystals, our DFT code's and VASP's mean charges of an element differed by 0.01 e in the median, and by about 0.3 e at most, in perchlorates, where our DFT code's match a calculation with all the electrons."}, "notes": ["A Bader charge is not an oxidation state: in a salt it's usually smaller, and in an alloy it also counts how the atoms share the space.", "Our own script averages the atoms' charges, and gives any maximum of the density on a bond between two like atoms of a non-metal or metalloid to those atoms.", "Electrons between the atoms, as in an electride, count as an atom's unless the density has a maximum there.", "The values leave out spin–orbit coupling.", "The remaining notes are on the crystal's structure and ground state.", "r²SCAN can give a metal moments that are too large, or that the real one lacks, and can choose the wrong order."], "values": {"mean_charges_e": {"Th": 1.78, "Mn": 0.49, "Ge": -1.35, "C": -1.85}, "mean_basin_volumes_Å3": {"Th": 22.5, "Mn": 13.1, "Ge": 23.7, "C": 14.2}}, "structure": {"cell": {"a": 12.015, "b": 4.031, "c": 7.169, "beta": 130.14}, "sites": [["Th", "4i", 0.4441, 0, 0.1745], ["Mn", "4i", 0.1949, 0, 0.3134], ["Ge", "4i", 0.1611, 0, 0.6303], ["C", "2a", 0, 0, 0]], "relaxed_in": "r²SCAN", "starting_structure": "a calculated one from the Open Quantum Materials Database"}, "ground_state": {"method": "r²SCAN", "program": "our DFT code", "energy_above_hull_meV_per_atom": 17, "magnetic_order": "antiferromagnetic"}, "run_times": {"this_property": ["Our DFT code, r²SCAN single point with Bader charges (14 atoms, 384 k-points, spin-polarised): 31 s on 16 vCPUs (AMD EPYC)."]}}